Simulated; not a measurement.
{"series": "Responses to fields and strains: ZrO2 with 2 X on cation sites and 2 uncompensated anion vacancies, in a cell of 32 formula units, stress-free", "what_changes": "the element X", "about": "These values are gathered from the members' own records, and the series may have further members that aren't given here. A pair of members is compared in the methods that have both. The methods disagree on it if two put it in opposite orders, each by more than any stated margin, and it's otherwise too close to tell if one is within that margin. Signs are counted likewise. A percentage is null where the mean size is within the margin. Agreement between methods doesn't show that they're right.", "quantities": [{"quantity": "the polar phase's mean static permittivity", "methods_and_checks": ["DFT, for one domain at 0 K, from structures that the learned potential PET-MAD proposed. Each functional has its own relaxations. Against measurements, the static permittivity of stress-free cells in r²SCAN+rVV10 had errors of −31 to +145% (8 values) in HfO2 and its alloys and −11 to +27% (6 values) in ZrO2 and its alloys."], "members": [{"member": "Si", "r²SCAN+rVV10": 25.4, "r²SCAN": 26.1, "PBEsol": 26.7, "LDA": 25.1, "HSE06": 25.1}, {"member": "Ge", "r²SCAN+rVV10": 26.4, "r²SCAN": 26.1, "PBEsol": 30.9, "LDA": 30.0, "HSE06": 25.1}, {"member": "Sn", "r²SCAN+rVV10": 26.0, "r²SCAN": 26.8, "PBEsol": 27.4, "LDA": 25.7, "HSE06": 25.8}], "agreement": {"margin": 0.3, "all methods": {"on_each_member's_sign": {"agree": 3, "disagree": 0}, "on_each_pair's_order": {"agree": 1, "disagree": 1, "too_close_to_tell": 1}}, "r²SCAN against r²SCAN+rVV10": {"on_each_member's_sign": {"agree": 3, "disagree": 0}, "on_each_pair's_order": {"agree": 1, "disagree": 1, "too_close_to_tell": 1}, "mean_difference": 0.4, "mean_absolute_difference_as_percent_of_the_mean_size": 2.3, "mean_absolute_difference_in_changes_between_members_as_percent_of_their_mean_size": 110.0}, "PBEsol against r²SCAN+rVV10": {"on_each_member's_sign": {"agree": 3, "disagree": 0}, "on_each_pair's_order": {"agree": 3, "disagree": 0}, "mean_difference": 2.4, "mean_absolute_difference_as_percent_of_the_mean_size": 9.3, "mean_absolute_difference_in_changes_between_members_as_percent_of_their_mean_size": 320.0}, "LDA against r²SCAN+rVV10": {"on_each_member's_sign": {"agree": 3, "disagree": 0}, "on_each_pair's_order": {"agree": 3, "disagree": 0}, "mean_difference": 1.0, "mean_absolute_difference_as_percent_of_the_mean_size": 5.4, "mean_absolute_difference_in_changes_between_members_as_percent_of_their_mean_size": 390.0}, "HSE06 against r²SCAN+rVV10": {"on_each_member's_sign": {"agree": 3, "disagree": 0}, "on_each_pair's_order": {"agree": 1, "disagree": 1, "too_close_to_tell": 1}, "mean_difference": -0.6, "mean_absolute_difference_as_percent_of_the_mean_size": 2.3, "mean_absolute_difference_in_changes_between_members_as_percent_of_their_mean_size": 110.0}}}, {"quantity": "the polar phase's e33, in C/m²", "methods_and_checks": ["DFT, for one domain at 0 K, from structures that the learned potential PET-MAD proposed. Each functional has its own relaxations. Signs are for an axis along the polarisation, as counted from the fluorite structure. This quantity wasn't checked against measurements in HfO2 or ZrO2."], "members": [{"member": "Si", "r²SCAN+rVV10": -1.32, "r²SCAN": -1.22, "PBEsol": -1.26, "LDA": -1.4, "HSE06": -1.21}, {"member": "Ge", "r²SCAN+rVV10": -1.94, "r²SCAN": -1.49, "PBEsol": -1.77, "LDA": -2.8, "HSE06": -1.34}, {"member": "Sn", "r²SCAN+rVV10": -1.38, "r²SCAN": -1.15, "PBEsol": -1.29, "LDA": -1.56, "HSE06": -1.07}], "agreement": {"margin": 0.015, "all methods": {"on_each_member's_sign": {"agree": 3, "disagree": 0}, "on_each_pair's_order": {"agree": 2, "disagree": 1}}, "r²SCAN against r²SCAN+rVV10": {"on_each_member's_sign": {"agree": 3, "disagree": 0}, "on_each_pair's_order": {"agree": 2, "disagree": 1}, "mean_difference": 0.26, "mean_absolute_difference_as_percent_of_the_mean_size": 16.8, "mean_absolute_difference_in_changes_between_members_as_percent_of_their_mean_size": 56.5}, "PBEsol against r²SCAN+rVV10": {"on_each_member's_sign": {"agree": 3, "disagree": 0}, "on_each_pair's_order": {"agree": 3, "disagree": 0}, "mean_difference": 0.107, "mean_absolute_difference_as_percent_of_the_mean_size": 6.9, "mean_absolute_difference_in_changes_between_members_as_percent_of_their_mean_size": 17.7}, "LDA against r²SCAN+rVV10": {"on_each_member's_sign": {"agree": 3, "disagree": 0}, "on_each_pair's_order": {"agree": 3, "disagree": 0}, "mean_difference": -0.373, "mean_absolute_difference_as_percent_of_the_mean_size": 24.1, "mean_absolute_difference_in_changes_between_members_as_percent_of_their_mean_size": 125.8}, "HSE06 against r²SCAN+rVV10": {"on_each_member's_sign": {"agree": 3, "disagree": 0}, "on_each_pair's_order": {"agree": 2, "disagree": 1}, "mean_difference": 0.34, "mean_absolute_difference_as_percent_of_the_mean_size": 22.0, "mean_absolute_difference_in_changes_between_members_as_percent_of_their_mean_size": 79.0}}}, {"quantity": "the polar phase's d33 with its plane clamped, in pm/V", "methods_and_checks": ["DFT, for one domain at 0 K, from structures that the learned potential PET-MAD proposed. Each functional has its own relaxations. Signs are for an axis along the polarisation, as counted from the fluorite structure. This quantity wasn't checked against measurements in HfO2 or ZrO2."], "members": [{"member": "Si", "r²SCAN+rVV10": -3.73, "r²SCAN": -3.51, "PBEsol": -3.72, "LDA": -3.94, "HSE06": -3.45}, {"member": "Ge", "r²SCAN+rVV10": -6.17, "r²SCAN": -4.58, "PBEsol": -5.94, "LDA": -9.96, "HSE06": -3.93}, {"member": "Sn", "r²SCAN+rVV10": -3.96, "r²SCAN": -3.27, "PBEsol": -3.87, "LDA": -4.56, "HSE06": -2.95}], "agreement": {"margin": 0.05, "all methods": {"on_each_member's_sign": {"agree": 3, "disagree": 0}, "on_each_pair's_order": {"agree": 2, "disagree": 1}}, "r²SCAN against r²SCAN+rVV10": {"on_each_member's_sign": {"agree": 3, "disagree": 0}, "on_each_pair's_order": {"agree": 2, "disagree": 1}, "mean_difference": 0.833, "mean_absolute_difference_as_percent_of_the_mean_size": 18.0, "mean_absolute_difference_in_changes_between_members_as_percent_of_their_mean_size": 56.1}, "PBEsol against r²SCAN+rVV10": {"on_each_member's_sign": {"agree": 3, "disagree": 0}, "on_each_pair's_order": {"agree": 3, "disagree": 0}, "mean_difference": 0.11, "mean_absolute_difference_as_percent_of_the_mean_size": 2.4, "mean_absolute_difference_in_changes_between_members_as_percent_of_their_mean_size": 9.0}, "LDA against r²SCAN+rVV10": {"on_each_member's_sign": {"agree": 3, "disagree": 0}, "on_each_pair's_order": {"agree": 3, "disagree": 0}, "mean_difference": -1.53, "mean_absolute_difference_as_percent_of_the_mean_size": 33.2, "mean_absolute_difference_in_changes_between_members_as_percent_of_their_mean_size": 146.7}, "HSE06 against r²SCAN+rVV10": {"on_each_member's_sign": {"agree": 3, "disagree": 0}, "on_each_pair's_order": {"agree": 2, "disagree": 1}, "mean_difference": 1.18, "mean_absolute_difference_as_percent_of_the_mean_size": 25.5, "mean_absolute_difference_in_changes_between_members_as_percent_of_their_mean_size": 80.3}}}, {"quantity": "the tetragonal phase's mean static permittivity", "methods_and_checks": ["DFT, for one domain at 0 K, from structures that the learned potential PET-MAD proposed. Each functional has its own relaxations. Against measurements, the static permittivity of stress-free cells in r²SCAN+rVV10 had errors of −31 to +145% (8 values) in HfO2 and its alloys and −11 to +27% (6 values) in ZrO2 and its alloys."], "members": [{"member": "Si", "r²SCAN+rVV10": 39.2, "r²SCAN": 45.4, "PBEsol": 41.4, "LDA": 34.4, "HSE06": 53.2}, {"member": "Ge", "note": "In HSE06 the tetragonal cell has distorted with the cell's own period, and only 62% of the Hf and Zr that could have eight bonds keep them. That can halve its permittivity. The other methods are in a less distorted form.", "r²SCAN+rVV10": 39.7, "r²SCAN": 42.2, "PBEsol": 41.9, "LDA": 37.1, "HSE06": 35.5}, {"member": "Sn", "r²SCAN+rVV10": 42.4, "r²SCAN": 45.0, "PBEsol": 43.7, "LDA": 39.7, "HSE06": 41.8}], "agreement": {"margin": 0.4, "all methods": {"on_each_member's_sign": {"agree": 3, "disagree": 0}, "on_each_pair's_order": {"agree": 1, "disagree": 2}}, "r²SCAN against r²SCAN+rVV10": {"on_each_member's_sign": {"agree": 3, "disagree": 0}, "on_each_pair's_order": {"agree": 1, "disagree": 1, "too_close_to_tell": 1}, "mean_difference": 3.77, "mean_absolute_difference_as_percent_of_the_mean_size": 9.3, "mean_absolute_difference_in_changes_between_members_as_percent_of_their_mean_size": 115.6}, "PBEsol against r²SCAN+rVV10": {"on_each_member's_sign": {"agree": 3, "disagree": 0}, "on_each_pair's_order": {"agree": 3, "disagree": 0}, "mean_difference": 1.9, "mean_absolute_difference_as_percent_of_the_mean_size": 4.7, "mean_absolute_difference_in_changes_between_members_as_percent_of_their_mean_size": 28.1}, "LDA against r²SCAN+rVV10": {"on_each_member's_sign": {"agree": 3, "disagree": 0}, "on_each_pair's_order": {"agree": 3, "disagree": 0}, "mean_difference": -3.37, "mean_absolute_difference_as_percent_of_the_mean_size": 8.3, "mean_absolute_difference_in_changes_between_members_as_percent_of_their_mean_size": 68.8}, "HSE06 against r²SCAN+rVV10": {"on_each_member's_sign": {"agree": 3, "disagree": 0}, "on_each_pair's_order": {"agree": 1, "disagree": 2}, "mean_difference": 3.07, "mean_absolute_difference_as_percent_of_the_mean_size": 15.5, "mean_absolute_difference_in_changes_between_members_as_percent_of_their_mean_size": 568.8}}}, {"quantity": "the monoclinic phase's mean static permittivity", "methods_and_checks": ["DFT, for one domain at 0 K, from structures that the learned potential PET-MAD proposed. Each functional has its own relaxations. Against measurements, the static permittivity of stress-free cells in r²SCAN+rVV10 had errors of −31 to +145% (8 values) in HfO2 and its alloys and −11 to +27% (6 values) in ZrO2 and its alloys."], "members": [{"member": "Si", "r²SCAN+rVV10": 20.0, "r²SCAN": 20.5, "PBEsol": 20.9, "LDA": 19.8, "HSE06": 19.8}, {"member": "Ge", "r²SCAN+rVV10": 20.1, "r²SCAN": 20.4, "PBEsol": 21.3, "LDA": 20.1, "HSE06": 19.6}, {"member": "Sn", "r²SCAN+rVV10": 21.2, "r²SCAN": 21.5, "PBEsol": 22.1, "LDA": 20.9, "HSE06": 20.7}], "agreement": {"margin": 0.2, "all methods": {"on_each_member's_sign": {"agree": 3, "disagree": 0}, "on_each_pair's_order": {"agree": 2, "disagree": 0, "too_close_to_tell": 1}}, "r²SCAN against r²SCAN+rVV10": {"on_each_member's_sign": {"agree": 3, "disagree": 0}, "on_each_pair's_order": {"agree": 2, "disagree": 0, "too_close_to_tell": 1}, "mean_difference": 0.367, "mean_absolute_difference_as_percent_of_the_mean_size": 1.8, "mean_absolute_difference_in_changes_between_members_as_percent_of_their_mean_size": 16.7}, "PBEsol against r²SCAN+rVV10": {"on_each_member's_sign": {"agree": 3, "disagree": 0}, "on_each_pair's_order": {"agree": 2, "disagree": 0, "too_close_to_tell": 1}, "mean_difference": 1.0, "mean_absolute_difference_as_percent_of_the_mean_size": 4.9, "mean_absolute_difference_in_changes_between_members_as_percent_of_their_mean_size": 25.0}, "LDA against r²SCAN+rVV10": {"on_each_member's_sign": {"agree": 3, "disagree": 0}, "on_each_pair's_order": {"agree": 2, "disagree": 0, "too_close_to_tell": 1}, "mean_difference": -0.167, "mean_absolute_difference_as_percent_of_the_mean_size": 0.8, "mean_absolute_difference_in_changes_between_members_as_percent_of_their_mean_size": 25.0}, "HSE06 against r²SCAN+rVV10": {"on_each_member's_sign": {"agree": 3, "disagree": 0}, "on_each_pair's_order": {"agree": 2, "disagree": 0, "too_close_to_tell": 1}, "mean_difference": -0.4, "mean_absolute_difference_as_percent_of_the_mean_size": 2.0, "mean_absolute_difference_in_changes_between_members_as_percent_of_their_mean_size": 25.0}}}]}